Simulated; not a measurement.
{"material": "amorphous Zr₇₂Al₂₈ oxide", "family": "amorphous high-κ oxides", "design": {"base": "Zr", "second": "Al", "second_percent": 28, "third": null, "third_percent": 0, "fourth": null, "fourth_percent": 0, "nitrogen": 0}, "nominal_atomic_percent": {"Al": 9.79, "O": 65.03, "Zr": 25.17}, "method": "One cell of this glass, which learned potentials quenched from the melt and DFT then relaxed. One cell's values scatter about the glass's. Springs kept the hot anions from pairing. So fast a quench leaves more disorder than a real glass has, and the composition may really crystallise or unmix. VASP then calculated the cells in r²SCAN+rVV10 at one k-point, without spin. A cell counts as relaxed if no force is over 0.15 eV/Å. A learned potential proposes how the ions follow a strain or a field, and directions in which it slides are pinned. That can leave one cell's modulus a fifth too high. The moduli are Voigt's averages, an upper bound. Neighbours are counted within 1.32 times the cation's usual distance to its three nearest anions, and their means are over the cations. The mean bond length averages each kind of bond's median. The formation energy is from the elements' crystals and molecules, whose runs had their own cutoff and k-meshes, with no correction. The electrons' responses are plain r²SCAN's. The spectrum is of independent electrons on a finer mesh, with the empty bands raised by HSE06's shift. Tauc's line is fitted where α is 30,000 to 200,000 per cm, and no gap is given where it ends well below the cells' lowest transitions. The index is at 633 nm, from ε∞ in a finite field, with that spectrum's dispersion.", "check_against_measurements": {"summary": "Against measurements on dense films and bulk glasses of oxides and oxynitrides, this method's mean error, and its root-mean-square error in a change, were: density 1% low and 5% (45 cases); Young's modulus 18% low and 21% (29 cases); index 1% high and 3% (34 cases); dielectric constant κ 3% low and 37% (76 cases); Tauc gap 13% low and 23% (31 cases, and 1 with no value). Over amorphous materials of all sorts, they were 1% high and 2% for 50 bond lengths, and 1% high and 13% for 53 coordination numbers. No formation energy or thermal conductivity was compared.", "properties": {"density": {"bar": "met", "least_change_taken_as_resolved": "12%"}, "Young's modulus": {"bar": "missed, with an error in a change of 21% (23% among films), against a bar of 11% and 64% for predicting no change", "least_change_taken_as_resolved": "26%"}, "refractive index": {"bar": "missed, with an error in a change of 4.1% among films, against a bar of 3.5% and 19% for predicting no change", "least_change_taken_as_resolved": "7%"}, "dielectric constant κ": {"bar": "missed, with an error in a change of 37% (45% among films), against a bar of 15% and 90% for predicting no change", "least_change_taken_as_resolved": "57%"}, "Tauc gap": {"bar": "missed, with an error in a change of 23%, against a bar of 9% and 39% for predicting no change", "least_change_taken_as_resolved": "26%"}, "mean bond length": {"bar": "missed, with an error in a change of 2.7% among films, against a bar of 2% and 22% for predicting no change", "least_change_taken_as_resolved": "4%"}, "mean coordination number": {"bar": "missed, with an error in a change of 13% (15% among films), against a bar of 10% and 69% for predicting no change", "least_change_taken_as_resolved": "17%"}}}, "known_limit": "In the comparison with measurements, five of nine films with much La or Zr had a calculated κ of 1.6 to 1.8 times the measured one, though two of LaLuO₃ had a third too little. So a rise in κ that comes from adding either may not be real.", "atoms_in_the_cell": {"Al": 10, "O": 65, "Zr": 25}, "density_g_per_cm3": 5.219, "youngs_modulus_gpa": 137.928, "mean_coordination": 6.171, "mean_bond_length_angstrom": 2.066, "formation_energy_ev_per_atom": -3.559, "static_dielectric_constant": 21.146, "refractive_index": 2.123, "tauc_gap_ev": 5.303, "bulk_modulus_gpa": 124.007, "shear_modulus_gpa": 52.459, "electronic_dielectric_constant": 4.367, "hse06_gap_between_levels_at_gamma_ev": 5.134, "failures": [], "structure_from_the_learned_potential": {"cubic_cell_side_angstrom": 10.476, "positions_angstrom": {"Al": [[2.799, 1.12, 2.351], [6.885, 8.317, 4.607], [6.148, 5.933, 6.738], [6.18, 3.369, 2.931], [0.543, 8.711, 9.64], [8.706, 3.622, 6.93], [8.756, 0.566, 9.711], [5.631, 3.068, 6.119], [2.898, 1.569, 5.753], [0.71, 0.647, 0.558]], "O": [[5.829, 1.617, 2.721], [7.881, 8.041, 8.989], [9.931, 4.528, 5.823], [6.662, 9.307, 3.001], [8.572, 0.979, 2.324], [7.455, 1.791, 9.592], [0.467, 10.142, 5.333], [5.833, 1.281, 5.373], [2.924, 8.994, 3.794], [6.633, 9.719, 7.505], [9.499, 4.749, 0.545], [8.093, 9.496, 5.353], [9.031, 0.023, 7.943], [2.805, 6.533, 7.758], [1.123, 0.432, 2.333], [9.109, 1.589, 5.555], [3.304, 1.072, 4.15], [1.289, 2.248, 5.594], [5.054, 7.803, 0.335], [4.51, 7.088, 2.832], [7.165, 6.817, 3.536], [1.208, 7.717, 2.386], [8.566, 4.291, 8.703], [7.117, 2.612, 7.191], [2.284, 8.858, 10.253], [4.934, 0.149, 9.789], [2.45, 1.219, 0.415], [7.809, 3.961, 3.471], [2.186, 4.872, 5.867], [1.014, 4.941, 8.304], [2.256, 2.761, 8.863], [3.293, 2.817, 2.219], [5.319, 4.793, 2.209], [7.443, 4.752, 6.076], [4.094, 10.316, 1.932], [1.348, 4.113, 0.589], [9.935, 1.885, 0.132], [2.054, 7.652, 5.772], [3.908, 8.891, 8.29], [3.925, 2.697, 6.591], [0.061, 7.075, 10.328], [5.287, 8.939, 5.209], [7.316, 7.199, 6.018], [0.932, 0.217, 9.087], [10.032, 5.217, 3.13], [7.34, 10.067, 0.127], [5.409, 4.414, 7.527], [2.148, 5.148, 3.24], [7.09, 3.111, 1.186], [6.738, 5.499, 10.251], [2.539, 0.399, 7.038], [10.005, 2.539, 7.751], [0.332, 8.387, 7.869], [9.903, 9.78, 0.234], [9.285, 6.454, 7.725], [3.789, 4.906, 9.556], [2.713, 6.488, 0.835], [9.706, 9.206, 3.229], [5.276, 3.779, 4.499], [8.027, 7.376, 1.09], [5.035, 2.657, 10.136], [0.018, 2.645, 3.187], [10.022, 7.181, 5.278], [4.737, 6.238, 5.589], [5.437, 7.086, 7.99]], "Zr": [[9.928, 0.774, 3.824], [6.117, 1.217, 0.709], [3.153, 8.344, 1.909], [5.02, 0.017, 3.832], [5.987, 8.931, 9.141], [0.8, 5.897, 1.494], [6.598, 3.647, 9.262], [0.904, 4.007, 4.485], [8.517, 5.712, 4.617], [8.651, 6.273, 9.712], [3.933, 7.938, 6.437], [8.716, 8.369, 7.154], [8.358, 9.258, 1.821], [0.975, 8.487, 4.26], [3.066, 4.271, 7.685], [3.012, 0.148, 9.05], [8.989, 3.298, 1.948], [6.191, 6.554, 1.612], [3.169, 3.29, 0.324], [0.11, 3.579, 9.424], [4.066, 5.33, 3.83], [0.385, 0.829, 7.054], [0.759, 6.416, 6.921], [3.581, 6.925, 9.556], [7.453, 0.69, 6.401]]}}, "structure_relaxed_by_dft": {"cubic_cell_side_angstrom": 10.454, "positions_angstrom": {"Al": [[2.757, 1.121, 2.376], [6.864, 8.315, 4.596], [6.149, 5.932, 6.721], [6.164, 3.373, 2.951], [0.55, 8.71, 9.62], [8.718, 3.601, 6.891], [8.735, 0.566, 9.689], [5.621, 3.036, 6.12], [2.905, 1.544, 5.779], [0.702, 0.645, 0.568]], "O": [[5.786, 1.641, 2.719], [7.863, 8.037, 8.955], [9.991, 4.544, 5.813], [6.624, 9.288, 2.977], [8.518, 0.979, 2.307], [7.443, 1.796, 9.584], [0.432, 10.127, 5.328], [5.839, 1.275, 5.35], [2.922, 9.002, 3.799], [6.594, 9.709, 7.477], [9.481, 4.753, 0.553], [8.075, 9.516, 5.315], [9.007, 0.018, 7.93], [2.78, 6.487, 7.71], [1.088, 0.409, 2.351], [9.074, 1.654, 5.544], [3.282, 1.086, 4.163], [1.309, 2.264, 5.67], [5.035, 7.797, 0.347], [4.456, 7.05, 2.844], [7.157, 6.819, 3.532], [1.206, 7.744, 2.349], [8.557, 4.291, 8.686], [7.104, 2.619, 7.188], [2.28, 8.866, 10.238], [4.926, 0.162, 9.781], [2.433, 1.225, 0.451], [7.792, 3.951, 3.494], [2.501, 4.711, 5.633], [1.046, 4.804, 8.119], [2.306, 2.682, 8.847], [3.169, 2.844, 2.267], [5.271, 4.766, 2.237], [7.486, 4.771, 6.09], [4.068, 10.313, 1.937], [1.359, 4.161, 0.503], [9.923, 1.898, 0.131], [2.05, 7.544, 5.688], [3.895, 8.864, 8.28], [3.982, 2.57, 6.676], [0.059, 7.072, 10.275], [5.271, 8.936, 5.205], [7.306, 7.211, 6.011], [0.926, 0.216, 9.085], [9.999, 5.206, 3.123], [7.329, 10.038, 0.113], [5.401, 4.411, 7.479], [2.088, 5.184, 3.157], [7.091, 3.119, 1.204], [6.7, 5.48, 10.231], [2.524, 0.329, 7.01], [9.963, 2.51, 7.755], [0.347, 8.393, 7.843], [9.871, 9.763, 0.237], [9.28, 6.445, 7.733], [3.784, 4.874, 9.503], [2.714, 6.484, 0.802], [9.662, 9.174, 3.219], [5.268, 3.765, 4.526], [7.988, 7.34, 1.09], [5.04, 2.669, 10.175], [0.028, 2.621, 3.197], [9.973, 7.215, 5.295], [4.776, 6.276, 5.567], [5.423, 7.063, 7.984]], "Zr": [[9.846, 0.762, 3.825], [6.122, 1.214, 0.723], [3.161, 8.332, 1.887], [5.001, 0.025, 3.829], [5.97, 8.914, 9.121], [0.808, 5.899, 1.494], [6.571, 3.647, 9.238], [0.948, 3.981, 4.443], [8.521, 5.717, 4.608], [8.61, 6.278, 9.713], [3.906, 7.932, 6.406], [8.708, 8.368, 7.118], [8.325, 9.212, 1.805], [0.978, 8.492, 4.23], [3.087, 4.206, 7.644], [3.014, 0.166, 9.04], [8.969, 3.305, 1.958], [6.129, 6.52, 1.639], [3.157, 3.279, 0.342], [0.08, 3.594, 9.396], [3.982, 5.287, 3.909], [0.397, 0.824, 7.051], [0.732, 6.438, 6.931], [3.592, 6.894, 9.509], [7.437, 0.701, 6.41]]}}, "run_times": ["melt and quench on the learned potential PET-MAD-S 1.6 (with VASP's single points, to correct its pressure), 6 runs (100 to 103 atoms): 6,011 to 6,488 s each on 4 vCPUs (AMD EPYC).", "r²SCAN+rVV10 relaxation in VASP, 6 runs (100 to 103 atoms): 205 to 713 s each on 16 vCPUs (AMD EPYC, Intel Xeon).", "r²SCAN response to a field in VASP, 4 runs (100 to 103 atoms): 906 to 3,509 s each on 16 vCPUs (AMD EPYC, Intel Xeon).", "r²SCAN+rVV10 force constants in VASP, 4 runs (100 to 103 atoms): 603 to 879 s each on 16 vCPUs (AMD EPYC, Intel Xeon).", "r²SCAN+rVV10 elastic constants in VASP, 6 runs (100 to 103 atoms): 735 to 1,080 s each on 16 vCPUs (AMD EPYC, Intel Xeon).", "HSE06 levels in VASP, 4 runs (100 to 103 atoms): 211 to 281 s each on 16 vCPUs (AMD EPYC, Intel Xeon).", "r²SCAN optical spectrum in VASP, 4 runs (100 to 103 atoms): 717 to 1,150 s each on 16 vCPUs (AMD EPYC)."]}